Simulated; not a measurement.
{"formula": "Zr", "space_group": "P6_3/mmc", "property": "relaxed structure and ground state", "method": {"name": "optB86b-vdW", "program": "VASP 6.6.1", "in_general": "The crystal is relaxed with density functional theory in VASP, a plane-wave PAW code, using optB86b-vdW, a nonlocal van der Waals functional, with spin. DFT starts from a learned potential's guess (PET-MAD or PET-OMat) where that lies near the starting structure, and from the starting structure too where the guess goes far. A few collinear magnetic orders are tried wherever a moment survives, and the relaxation keeps the starting symmetry unless such an order lowers it. All this is at 0 K, for perfectly ordered crystals, without zero-point energy, spin–orbit coupling or a Hubbard U. VASP gives the energies, forces and stresses, and our own optimiser moves the atoms and the cell, with the stress corrected for the finite cutoff."}, "values": {"volume_Å3_per_atom": 22.82, "density_g_per_cm3": 6.64, "formation_energy_eV_per_atom": 0.0, "band_gap_eV": 0.0, "magnetic_order": "none"}, "structure": {"cell": {"a": 3.203, "c": 5.135}, "sites": [["Zr", "2c", "1/3", "2/3", 0.25]], "relaxed_in": "optB86b-vdW", "starting_structure": "a measured one from the Crystallography Open Database", "before_relaxation": {"space_group": "P6_3/mmc", "cell": {"a": 3.232, "c": 5.147}, "sites": [["Zr", "2c", "1/3", "2/3", 0.25]]}}, "measured": ["Measured at an unlisted temperature: a = 3.232 Å and c = 5.147 Å (Wyckoff, Crystal Structures, volume 1, 1963; COD 9008523). The relaxed volume is 2.0% smaller."], "notes_on_the_results": {"notes": ["Relaxed Zr: space group P6_3/mmc, 2 atoms in the primitive cell, 22.82 Å³ per atom, 6.64 g/cm³", "Neighbours: Zr has 12 Zr (6 at 3.16 and 6 at 3.20 Å) [anticuboctahedron].", "Formation energy: 0.000 eV per atom, from hcp Zr (space group P6_3/mmc).", "Magnetism: no moments. No lower state came from starting with parallel or opposed spins.", "Band gap (optB86b-vdW): none, so it is a metal. The density of states at the Fermi level, averaged over about 0.1 eV, is 0.97 per eV per atom."]}, "run_times": {"this_calculation": ["VASP, optB86b-vdW single point, 6 runs (light settings): from 18 s (2 atoms, 1,152 k-points) to 90 s (4 atoms, 576 k-points, spin-polarised) on 16 vCPUs, summing to 4.2 min.", "The learned potential PET-OMat, finite-difference Hessian to precondition DFT's relaxation, 2 runs (2 atoms): 12 to 14 s each on 4 vCPUs (AMD EPYC).", "VASP, optB86b-vdW relaxation, 2 runs (2 atoms, 3 steps): 46 s (1,152 k-points) and 61 s (3,179 k-points) on 16 vCPUs.", "VASP, optB86b-vdW single point with band energies (2 atoms, 1,152 k-points, bands at 188 k-points): 42 s on 16 vCPUs (AMD EPYC).", "Together these used 1.8 vCPU-hours."]}}